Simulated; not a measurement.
{"film": "amorphous In–Ga oxide (In:Ga = 3:1)", "atoms_in_a_cell": {"In": 54, "Ga": 18, "O": 108}, "method": "Plane-wave PAW calculations in our DFT code, on periodic amorphous cells of about 72 metal atoms, which a learned potential quenched and r²SCAN relaxed. The other methods are single points there, and the nuclei are at rest. DD-PBE0 has 1/ε∞ of exact exchange, and HISS is a double range-separated hybrid. DD-RSH-CAM has Thomas and Fermi's range here, counting the d shells, which isn't fitted to ε(q) as the published method's is. In the gaps that share is 0.255 and that range 1.28 Å⁻¹, while for ε∞ DD-PBE0's share is 1.11 over r²SCAN's ε∞ of the cell. The structures are from the one k-point (¼, ¼, ¼), and the levels and masses from a 2×2×2 mesh that includes Γ. Permittivities are by perturbation theory, with the field on a shifted 2×2×2 mesh. The middle of the smooth cutoff is at 540 eV, or 510 in the hybrids and 570 in TASK, and the ageing's trials were at 330.", "film's_making": "The film is modelled by 8 cubic, periodic and stoichiometric cells of 180 atoms, with no surface and no hydrogen of their own. A learned potential cooled each from a melt, at 10 K/ps from 1,900 to 700 K, at no pressure. r²SCAN relaxed the cells to zero pressure, though a cube keeps a shear stress of about 1 GPa, and aged them: it put a vacancy (neutral, and +2) or a proton at each O, or a hydride beside each metal atom, relaxed, undid that and relaxed again, and kept any form that was over 0.04 eV lower with no O–O or metal–metal bond. A wider search can still find lower ones. A sputtered or ALD film isn't made so, and its structure may differ.", "definitions": "The gap is from the highest filled level to the lowest empty one. The former is a localised tail state, so it isn't a Tauc gap. An edge's zero is the electrostatic potential within 0.5 Å of the O nuclei, less the free atom's, as a mean. It depends on the PAW datasets, so only changes between films in one method mean anything. Those aren't band offsets, since the zero moves with O's neighbours, as a core level does. The mass is the mean of three at the conduction band's minimum, with no carriers. The ions' part is harmonic and at fixed strain, and one soft mode can raise it greatly, so a film's is its cells' median. A metal atom is bonded to each O within 2.65 Å for In, 2.4 for Ga and 2.5 for Zn. The number of atoms that a state is spread over is the inverse of the sum of their shares' squares. Bragg strength is the mean of the three largest |⟨exp(ik·r)⟩|², and crystal-like atoms are counted by Steinhardt's q₆, each for the more ordered of the cations and the anions. A cell that passed 0.35 or 25% was dropped.", "known_errors": "In one cell of InGaZnO₄, Γ alone gave gaps within 0.05 eV (1.1%) of this mesh's in r²SCAN, TASK, HSE06, PBE0, DD-RSH-CAM and G₀W₀, and finer meshes raised r²SCAN's ε∞ by 0.4%. G₀W₀'s gap there, at Γ, was 21% wider from HSE06 than from r²SCAN. Before any ageing, eight cells of InGaZnO₄ that were three times as large had mean gaps at Γ 11 ± 4% narrower in r²SCAN and 7 ± 2% in HSE06 than eight of this size (with standard errors). So the gap isn't converged in size, probably since a larger cell holds a deeper tail state. In r²SCAN those cells were 1.3 ± 0.8% denser, and their mean bonds 0.1 to 0.2% longer. For ten cells drawn at random across the films, r²SCAN in VASP (at 600 eV, with its own PAW datasets) gave gaps at Γ 1.2 to 2.7% narrower than our DFT code's, and pressures of 0.8 to 1.1 GPa, which our DFT code's stiffnesses turn into 0.8 to 1.2% more volume. With harder datasets, at 750 eV and Γ alone, one of them had −0.6 GPa.", "lab_check": "Against measured films, r²SCAN's densities of InGaZnO₄, In₂O₃ and Ga₂O₃ were 2.3% off and the peaks of six bond lengths 0.9% (root mean squares), within our bars of 5 and 2%. Ten measured gaps, of eight compositions from In:Ga:Zn 1:0:1 to Ga₂O₃, were compared with the nearest of ours. On average HSE06's were 21% too narrow, which misses our bar of 15%, r²SCAN's 56%, TASK's 25% and those of G₀W₀ on r²SCAN 6%, while HISS's were 8% too wide, DD-PBE0's 9% and DD-RSH-CAM's 34%. A measured gap is an extrapolated onset, which leaves out the tail states that set these. HSE06's changes with composition were off by 18% of the measured changes (0.14 eV), within our bar of 50%. With no bar set, for InGaZnO₄ and Ga₂O₃ the root of DD-PBE0's ε∞ was 3 to 5% under the refractive index at 620 to 980 nm, and that ε∞ with the ions' part was 1 and 10% over the static permittivity. The masses and edges weren't checked.", "cell": 7, "structure_in_r²SCAN": {"cube's_side_Å": 13.2593, "positions_Å": ["In 5.160 9.345 6.833", "In 8.014 8.497 11.314", "In 2.839 4.576 11.018", "In 6.853 7.636 1.306", "In 10.142 12.227 11.325", "In 8.585 9.722 8.416", "In 4.470 3.379 7.613", "In 6.918 2.349 2.110", "In 10.183 9.761 4.918", "In 8.986 12.768 3.160", "In 12.067 5.162 2.296", "In 8.082 0.657 8.929", "In 1.886 9.240 11.973", "In 2.995 12.291 11.239", "In 7.968 0.501 13.139", "In 11.211 9.288 11.360", "In 13.198 12.290 10.187", "In 9.346 6.201 5.230", "In 2.130 9.989 8.667", "In 4.899 10.457 0.052", "In 6.730 11.735 10.902", "In 4.369 1.304 0.327", "In 10.966 2.997 13.060", "In 6.962 4.197 4.927", "In 9.476 2.074 6.183", "In 10.879 11.655 8.066", "In 11.709 1.654 8.373", "In 5.842 1.075 5.521", "In 7.795 11.958 6.191", "In 10.395 8.028 2.302", "In 1.590 4.826 6.736", "In 9.906 6.142 10.132", "In 4.973 9.005 10.320", "In 7.943 3.760 8.238", "In 0.440 7.042 9.770", "In 4.042 3.346 3.516", "In 13.205 6.595 12.941", "In 11.581 11.438 0.863", "In 3.442 6.921 8.461", "In 3.445 11.934 5.632", "In 10.179 2.493 2.849", "In 12.960 3.940 10.834", "In 3.497 7.079 0.533", "In 4.177 9.071 3.530", "In 12.429 7.004 4.919", "In 2.161 1.620 9.252", "In 7.731 3.444 11.850", "In 11.810 8.537 7.783", "In 0.389 12.515 6.810", "In 8.469 10.633 0.481", "In 5.882 12.095 2.815", "In 11.448 4.985 7.579", "In 12.914 0.656 2.478", "In 0.163 10.461 3.573", "Ga 10.017 5.989 13.031", "Ga 5.879 5.758 10.594", "Ga 5.511 1.630 10.582", "Ga 2.304 1.964 5.636", "Ga 11.346 12.979 4.891", "Ga 8.449 5.041 2.102", "Ga 1.544 11.944 1.048", "Ga 1.972 4.050 0.921", "Ga 7.014 7.641 4.517", "Ga 2.043 6.239 3.330", "Ga 12.593 2.926 5.070", "Ga 1.671 9.109 5.942", "Ga 2.860 0.250 3.002", "Ga 4.244 6.169 5.442", "Ga 0.799 1.408 12.612", "Ga 5.378 4.554 0.363", "Ga 4.652 12.398 8.493", "Ga 7.113 6.942 8.087", "O 11.706 9.075 3.686", "O 3.143 13.127 1.230", "O 13.190 8.585 6.011", "O 8.487 7.710 9.134", "O 1.910 10.876 6.730", "O 11.444 2.910 6.527", "O 2.586 4.634 2.560", "O 1.270 0.299 11.209", "O 11.461 6.811 0.832", "O 10.288 9.728 1.105", "O 4.035 8.702 12.551", "O 9.538 2.037 8.310", "O 0.442 8.714 8.647", "O 6.239 8.462 3.043", "O 8.324 13.115 10.902", "O 12.537 2.234 11.969", "O 3.023 8.477 7.048", "O 1.097 3.308 5.306", "O 5.061 4.963 4.362", "O 1.622 3.010 10.708", "O 4.386 10.543 8.498", "O 8.817 4.126 5.982", "O 2.099 2.337 0.293", "O 1.300 12.466 2.964", "O 5.488 7.871 8.355", "O 6.413 3.282 6.858", "O 4.268 2.571 9.543", "O 1.599 7.730 0.138", "O 3.249 7.448 2.604", "O 3.264 4.971 13.075", "O 1.998 9.584 4.189", "O 10.325 9.837 6.945", "O 1.562 10.834 10.508", "O 6.785 5.376 9.021", "O 12.257 3.585 8.985", "O 12.927 5.368 6.198", "O 12.591 11.576 5.157", "O 5.391 6.300 0.877", "O 9.233 10.266 11.690", "O 11.979 11.253 11.887", "O 7.703 0.799 6.730", "O 5.788 4.386 11.805", "O 8.672 1.163 1.852", "O 2.417 6.191 5.139", "O 9.765 12.434 0.134", "O 11.708 2.081 1.532", "O 4.003 5.369 7.098", "O 3.049 12.952 9.140", "O 8.440 3.554 3.246", "O 4.300 12.988 4.004", "O 10.753 6.354 3.595", "O 12.916 11.287 8.344", "O 6.056 2.488 3.970", "O 11.243 12.516 2.775", "O 4.751 10.989 11.254", "O 4.675 10.378 5.084", "O 8.858 8.307 4.233", "O 8.758 6.747 1.236", "O 9.920 1.076 4.426", "O 7.016 9.913 9.976", "O 6.000 13.232 9.520", "O 7.035 9.144 13.196", "O 10.834 6.983 6.437", "O 5.072 12.769 6.759", "O 0.158 10.635 1.467", "O 7.231 4.136 0.912", "O 4.150 0.727 11.632", "O 0.355 0.722 8.507", "O 7.536 6.799 6.289", "O 2.018 0.196 5.932", "O 9.591 4.947 8.531", "O 9.939 7.572 11.742", "O 8.698 5.309 11.737", "O 11.719 6.677 9.092", "O 2.925 8.450 10.004", "O 11.208 13.100 9.752", "O 7.224 10.020 6.777", "O 5.195 7.732 5.286", "O 1.659 5.812 8.580", "O 0.258 4.751 0.770", "O 2.354 2.896 7.540", "O 7.053 12.871 4.419", "O 5.987 0.543 1.527", "O 0.246 6.464 3.207", "O 6.806 11.870 12.975", "O 11.368 4.970 11.929", "O 4.118 5.803 10.100", "O 10.139 4.484 1.200", "O 7.677 5.941 3.751", "O 6.398 1.779 12.325", "O 11.338 0.062 6.806", "O 10.657 9.749 9.382", "O 4.646 10.585 2.063", "O 12.662 1.121 4.485", "O 7.823 11.290 2.341", "O 2.534 11.038 13.014", "O 7.198 2.495 9.839", "O 0.236 0.004 0.539", "O 4.800 3.109 1.418", "O 8.756 11.916 8.216", "O 4.121 2.365 5.705", "O 11.634 3.748 3.757", "O 0.909 5.637 11.269", "O 2.510 1.927 3.568", "O 13.039 8.265 11.520", "O 6.233 7.451 11.130", "O 9.227 2.141 12.422", "O 9.626 11.758 4.977"], "greatest_shear_stress_from_being_held_cubic_GPa": 1.8}, "network_in_r²SCAN": {"percent_of_atoms_by_their_number_of_bonds": {"In": {"4": 6, "5": 30, "6": 59, "7": 6}, "Ga": {"4": 56, "5": 33, "6": 11}, "O": {"3": 43, "4": 56, "5": 1}}, "bonds'_quartiles_Å": {"In–O": [2.105, 2.164, 2.242], "Ga–O": [1.847, 1.876, 1.976]}, "percent_of_linked_polyhedra_that_share": {"a corner": 70, "an edge": 29, "a face": 1}, "radius_of_a_cell's_widest_void_to_the_nuclei_Å": 2.5, "Bragg_strength": 0.22, "percent_of_crystal-like_atoms": 10, "mean_Bader_charges_e": {"In": 1.94, "Ga": 1.95, "O": -1.3}}, "edge_states_in_HSE06": {"highest_filled": {"atoms_that_it_is_spread_over": 5, "percent_on": {"In": 4, "Ga": 0, "O": 95}}, "lowest_empty": {"atoms_that_it_is_spread_over": 163, "percent_on": {"In": 40, "Ga": 8, "O": 53}}}, "warnings_on_these_values": ["permittivities: soft_polar_mode"], "values": {"gap, in eV": {"r²SCAN": 1.27, "TASK": 2.21, "HSE06": 2.28, "HISS": 3.25, "DD-PBE0": 3.02, "DD-RSH-CAM": 3.74, "G₀W₀ on r²SCAN": 2.5}, "valence edge against a reference at the O atoms, in eV": {"r²SCAN": -10.37, "TASK": -10.92, "HSE06": -11.13, "HISS": -12.19, "DD-PBE0": -11.58, "DD-RSH-CAM": -12.33}, "conduction edge against a reference at the O atoms, in eV": {"r²SCAN": -9.11, "TASK": -8.71, "HSE06": -8.85, "HISS": -8.94, "DD-PBE0": -8.56, "DD-RSH-CAM": -8.58}, "electron's effective mass, in m₀": {"r²SCAN": 0.208, "TASK": 0.257, "HSE06": 0.229}, "optical permittivity ε∞": {"r²SCAN": 4.29, "DD-PBE0": 3.93}, "ions' part of the static permittivity": {"r²SCAN": 11.4}, "density, in g/cm³": {"r²SCAN": 6.54}, "mean In–O bond, in Å": {"r²SCAN": 2.191}, "mean Ga–O bond, in Å": {"r²SCAN": 1.915}, "mean number of bonds of In": {"r²SCAN": 5.65}, "mean number of bonds of Ga": {"r²SCAN": 4.56}, "mean number of bonds of O": {"r²SCAN": 3.58}}, "ageing_in_r²SCAN": {"trials": 408, "of_which_lowered_the_cell": 4, "lower_forms_taken": 2, "each_cell's_fall_in_energy_eV": [0.13], "like_trials_afterwards_at_random_sites": 24, "falls_of_over_0.04_eV_in_those": []}, "note_on_the_runs": "A run of the ageing, or of its test, holds dozens to hundreds of relaxations, of which only the longest gives the steps and atoms below. A figure in a warning there is one run's.", "run_times": ["anneals by molecular dynamics, and relaxations with a learned potential, and not DFT, 7 runs (180 atoms): 164 to 1,114 s each on one shared H100.", "r²SCAN relaxation of the atoms and the volume, in our DFT code (180 atoms): 40 s on 16 vCPUs (AMD EPYC).", "r²SCAN relaxations that age the cell, in our DFT code, 2 runs (179 to 181 atoms): 236 to 1,214 s each on one H200.", "r²SCAN relaxation of the atoms and the volume, in our DFT code (180 atoms): 11 s on one H200.", "permittivities by perturbation theory, in r²SCAN and then DD-PBE0, in our DFT code (180 atoms): 196 s on one H200.", "single points in r²SCAN, TASK, HSE06, HISS, DD-PBE0, DD-RSH-CAM, with the search for lower states, in our DFT code (180 atoms): 236 s on one H200.", "G₀W₀ on r²SCAN, in our DFT code (180 atoms): 46 s on one H200.", "effective masses by perturbation theory, in r²SCAN, TASK and HSE06, in our DFT code (180 atoms): 28 s on one H200.", "r²SCAN relaxations that test the cell's ageing, in our DFT code (179 atoms): 81 s on one H200."]}